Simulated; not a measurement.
{"formula": "Tl3Bi3PaTe8", "space_group": "R-3m", "property": "relaxed structure and formation energy", "method": {"name": "r²SCAN+rVV10", "program": "dft", "known_error": "On compounds of Pa to Cm in our tests, with or without rVV10, it missed over 50 measured formation enthalpies by 0.07 to 0.08 eV per atom and 147 volumes by 2.2% on average. Its competing phases and elements may have used any of our builds. Put on one zero, their energies agreed within 0.13 meV per atom in nine of ten, but about one magnetic run in fifty ended in another state."}, "notes": ["A learned potential took the relaxation's first steps, and DFT finished it. No distortion of lower symmetry was looked for, except any that an order of spins or orbitals brings, so the crystal may be unstable against one.", "The values with spin–orbit coupling rest on a further run, with no atom moved and the spins started along c. All the others leave it out. With Pa to Cm we haven't tested the coupling's effect on the formation energy against measurement, and it can differ much between functionals and between programs.", "The hull is built from a list of measured and predicted phases of these elements, in the same method. Most of those were relaxed by a learned potential and then loosely by DFT, which in a few left the potential's cell as it was.", "In our tests the cohesive energies of Th to Cm missed by up to 1 eV per atom.", "Without spin–orbit coupling, which lowers free atoms of Tl, Pb, Bi and Po, the cohesive energy is too high.", "A label such as Te1 counts that element's sites, in the structure's order.", "Our list of phases has no other structure of this formula, so none was compared.", "Few compounds of Pa have been made, so a missing competing phase is likelier than usual.", "A partly filled 5f shell has several states in r²SCAN, and a calculation can end in one that is up to 0.1 eV per atom above the lowest, with another gap and another ranking of the magnetic orders.", "The moments on protactinium are the spins alone, without the orbital moment, which opposes the spin and is usually as large or larger. The real moments on protactinium, and their order, may be quite different, or they may vanish.", "Protactinium has no stable isotope, so this crystal is radioactive.", "Its gap is called direct or indirect in the zone of the magnetic cell, which is twice as large as the crystal's primitive cell and folds its bands.", "Without spin–orbit coupling, the gap in r²SCAN+rVV10 of a compound of Pb, Bi or Po can be far wider than the real one, as it is in PbTe and Bi₂Te₃.", "With spin–orbit coupling a gap in r²SCAN+rVV10 is usually too narrow, so it needn't be nearer the real one than the gap without.", "r²SCAN+rVV10 can choose the wrong magnetic order, or give one to a crystal that really has none."], "caution": "Some of these results are doubtful; see the notes after them.", "structure": {"cell": {"a": 8.96, "c": 23.699}, "sites": [["Tl", "9d", 0.5, 0, 0.5], ["Bi", "9e", 0.5, 0, 0], ["Pa", "3a", 0, 0, 0], ["Te", "6c", 0, 0, 0.2579], ["Te", "18h", 0.1657, 0.8343, 0.0749]], "relaxed_in": "r²SCAN+rVV10", "before_relaxation": {"source": "a calculated one from the Alexandria database", "space_group": "R-3m", "cell": {"a": 9.036, "c": 24.378}, "sites": [["Tl", "9d", 0.5, 0, 0.5], ["Bi", "9e", 0.5, 0, 0], ["Pa", "3a", 0, 0, 0], ["Te", "6c", 0, 0, 0.2594], ["Te", "18h", 0.1624, 0.8376, 0.0725]]}}, "values": {"formation_energy_eV_per_atom": -0.464, "energy_above_hull_meV_per_atom": 25, "cohesive_energy_eV_per_atom": 3.24, "band_gap_eV": 0.39, "gap_is_direct": false, "least_direct_gap_eV": 0.44, "density_g_per_cm3": 7.53, "volume_Å3_per_atom": 36.62, "magnetic_order": "antiferromagnetic", "kind_of_order_is_decided_in_this_method": false, "net_moment_μB_per_formula_unit": 0.0, "formation_energy_with_spin_orbit_eV_per_atom": -0.398, "band_gap_with_spin_orbit_eV": 0.0, "dimensions_of_bonding": 3, "is_polar": false, "nearest_neighbours_Å": {"Pa–Te": 3.12, "Bi–Te": 3.14, "Tl–Te": 3.37}, "neighbours": {"Tl": "6 Te at 3.37 Å [TlTe₆ octahedron, angles 83 to 97°]", "Bi": "6 Te at 3.14 Å [BiTe₆ octahedron]", "Pa": "6 Te at 3.12 Å [PaTe₆ octahedron]", "Te1": "3 Bi at 3.14 Å and 3 Tl at 3.37 Å", "Te2": "1 Pa at 3.12 Å, 2 Bi at 3.14 Å and 2 Tl at 3.37 Å"}, "lowest_mixture_of_other_formulas": [{"formula": "TlBiTe2", "space_group": "R-3m", "share_of_atoms": 0.667, "formation_energy_eV_per_atom": -0.345, "structure_is_from": "the Materials Project"}, {"formula": "TlPa2Te5", "space_group": "I4/mcm", "share_of_atoms": 0.267, "formation_energy_eV_per_atom": -0.913, "structure_is_from": "Alexandria"}, {"formula": "Bi4Te3", "space_group": "R-3m", "share_of_atoms": 0.039, "formation_energy_eV_per_atom": -0.202, "structure_is_from": "the Materials Project"}, {"formula": "Bi2Te3", "space_group": "R-3m", "share_of_atoms": 0.028, "formation_energy_eV_per_atom": -0.268, "structure_is_from": "the Materials Project"}], "energy_above_that_mixture_meV_per_atom": 25}, "notes_on_the_results": {"notes": ["Through its 6 Te, Tl shares edges with 4 Tl, 4 Bi and 2 Pa, and corners with 6 Bi. Through its 6 Te, Bi shares edges with 4 Tl, 4 Bi and 2 Pa, and corners with 6 Tl. Through its 6 Te, Pa shares edges with 6 Tl and 6 Bi.", "The formation energy is relative to hcp Tl, rhombohedral Bi, tetragonal Pa and trigonal Te.", "The magnetic order is undecided, since the states that were compared may fill their orbitals differently.", "With spin–orbit coupling it has no gap, as the valence and conduction bands overlap by at least 0.19 eV."]}, "run_times": {"relaxation_and_ground_state": ["The learned potential PET-MAD, first guess at the structure, which DFT may not use (15 atoms): 15 s on 4 vCPUs (AMD EPYC).", "r²SCAN+rVV10 single point (15 atoms, 16 k-points, spin-polarised): 48 s on 4 vCPUs (AMD EPYC).", "r²SCAN+rVV10 single point, 5 runs (spin-polarised, light settings): from 15 s (15 atoms, 50 k-points) to 52 s (15 atoms, 98 k-points) on 16 vCPUs, summing to 2.3 min.", "r²SCAN+rVV10 relaxation, 2 runs (15 atoms, spin-polarised): 69 s (196 k-points, 2 steps) and 4.2 min (108 k-points, 9 steps) on 16 vCPUs (AMD EPYC).", "r²SCAN+rVV10 single point, 6 runs: from 7 s (15 atoms, 108 k-points, light settings) to 30 s (30 atoms, 54 k-points, spin-polarised, light settings) on 16 vCPUs (AMD EPYC), summing to 1.7 min.", "r²SCAN+rVV10 relaxation, 3 runs (spin-polarised): from 29 s (15 atoms, 36 k-points, 7 steps) to 41 s (30 atoms, 36 k-points, 4 steps) on 16 vCPUs (AMD EPYC), summing to 1.7 min.", "r²SCAN+rVV10 single point with band energies, 3 runs (30 atoms, spin-polarised): from 33 s (12 k-points, bands at 10 k-points) to 2.2 min (36 k-points, bands at 54 k-points) on 16 vCPUs (Intel Xeon), summing to 4.1 min.", "r²SCAN+rVV10+SOC single point with band energies (30 atoms, 12 k-points, bands at 10 k-points): 75 s on 16 vCPUs (AMD EPYC).", "Together these used 4.5 vCPU-hours."]}}